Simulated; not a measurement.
{"what": "The passage of one S atom through graphene with a divacancy rebuilt as three pentagons and three heptagons.", "series": ["Non-metal atoms through graphene with a divacancy rebuilt as three pentagons and three heptagons (the atom changes)", "S atoms through openings in graphene (the opening changes)"], "method": "Plane-wave PAW DFT in VASP 6.6.1, with Gaussian smearing of 0.05 eV, and a correction of the energy for the cell's dipole. Structures, and every value that names no other method, are from r²SCAN+rVV10 on a shifted 2×2 k-mesh, at its own lattice constant. Structures, paths and vibrations are on quicker settings (450 eV, coarser grids and softer datasets), and the values under energies are single points at 500 eV. At each minimum and top the next lower total moment was tried too. So was the next higher, if the free guest and the empty sheet have that much, if moments were opposed, or if the gap for turning a spin was under 1.2 eV. Where a low-lying state had two or more unpaired electrons on separate atoms, one start with those opposed was tried as well. The values of HSE06+D3(BJ), rev-vdW-DF2, RPBE+D3(0) are single points at those structures, from r²SCAN+rVV10's lowest spin state and any of another total within 0.4 eV, and not their own minima or saddles. D3 is added by the library dftd3, with no three-body term. Each value under energies includes the change that r²SCAN+rVV10 gave on a shifted 4×4 k-mesh. The periodic cell is neutral, with one guest, and the sheet free-standing, with no substrate or field. Spin is collinear, with no spin–orbit coupling. Energies are static, with no zero-point or thermal terms, except where they say so.", "search": "The learned potential PET-MAD-S 1.6 proposed the structures: it dropped the atom on up to ten spots of each face (or of one, where they're alike) and put it at 16 random places in the sheet, all within 2.3 Å of the defect's middle, and relaxed 5 ways through, of which 1 had its minima relaxed in DFT. The minima and tops given here were then relaxed in r²SCAN+rVV10, with every atom free and the cell fixed, by our own optimiser. A hop's images were roughly relaxed across it, each with a spring to its proposed place, and its saddle was then converged with no spring. A saddle's order was tested only in the guest's own vibrations. The atom was also dropped into the widest channel in r²SCAN+rVV10 itself, and straight over the potential's best landing if that lay within the sheet and no other drop had reached it. The path is the lowest over all those hops, which may be joined through copies by symmetry. Hops that looked far lower than the highest weren't climbed. No path was tried on which the atom stays behind in place of one of the sheet's, or carries one away, so a lower route may exist.", "lab_check": "This kind missed its only measured barrier: r²SCAN+rVV10 gives 4.2 eV for H through flat graphene, four times the 1.0 eV that one lab infers for it (Sun et al., arXiv:1912.09220), perhaps of another process. H's binding to graphene is within 3% of a value inferred from its lifetime on graphite, and Si's bond in graphene's vacancy within 4% of its imaged length. Six of seven observed sites or moments are right. The exception is H on h-BN, which is seen on B in a thin film, and here rests unbonded. Nothing is checked for the chalcogenides, or for a barrier at a defect.", "known_errors": "The search can miss a lower path or minimum. Two random cases that were searched again, harder and from another seed, gave the same within 1 meV, which is too few to say how often. The cell's size is still untested for atoms. The other functionals are at the main one's lattice constant, so part of their spread is strain. In graphene and h-BN, RPBE gains about 0.8 eV for each Å by which the sheet's bonds lengthen in all, which can be most of a low barrier, and rev-vdW-DF2 a third of that. ", "definitions": "A minimum counts if the guest has pulled none of the sheet's atoms from its place and lies within 3.1 Å of the defect's axis, or else only where no other was found. A landing is the lowest such one that an atom dropped from that side relaxed into, which can lie within the sheet, or any lower one on the paths at over 0.5 Å from the middle on that side, if the way from there has the same top. A barrier is the path's top over that landing, so it leaves out the energy to get away again afterwards. The binding energy is the free atom's and the empty sheet's, less that of the deepest minimum that counts, which needn't lie on the path. A height is over the sheet's middle plane, as that lies about the atom. ", "empty_sheet": {"cell": "C70", "lattice_constant_A": 2.456, "faces_are_alike": true, "widest_straight_channel_radius_to_the_nuclei_A": 1.59, "buckling_A": 0.0, "cell_moment_muB": 0, "about": "It was relaxed from the lowest form that an earlier search, in our DFT code, had found from starts near the plain cut. One whose atoms have hopped to other sites could be lower."}, "free_atom_moment_muB": {"r²SCAN+rVV10": 2.0, "HSE06+D3(BJ)": 2.0, "rev-vdW-DF2": 2.0, "RPBE+D3(0)": 2.0}, "outcome": "In r²SCAN+rVV10 the top lies 2.1 eV over the free atom, so a landed atom leaves the sheet more easily than it passes, unless leaving has as high a barrier, which wasn't calculated. In r²SCAN+rVV10 the cell's moment is 0 μB at the upper landing and 2 at the top, so the barrier assumes that the spin changes freely on the way.", "energies": {"barrier_from_above_eV": {"r²SCAN+rVV10": 3.86, "HSE06+D3(BJ)": 4.07, "rev-vdW-DF2": 4.02, "RPBE+D3(0)": 4.12}, "binding_energy_eV": {"r²SCAN+rVV10": 1.79, "HSE06+D3(BJ)": 1.92, "rev-vdW-DF2": 1.93, "RPBE+D3(0)": 1.65}, "top_over_the_free_atom_eV": {"r²SCAN+rVV10": 2.07, "HSE06+D3(BJ)": 2.15, "rev-vdW-DF2": 2.09, "RPBE+D3(0)": 2.47}, "deepest_minimum_over_an_adatom_on_the_perfect_sheet_eV": {"r²SCAN+rVV10": -1.22, "HSE06+D3(BJ)": -1.39, "rev-vdW-DF2": -1.09, "RPBE+D3(0)": -1.04}, "top_over_an_adatom_on_the_perfect_sheet_eV": {"r²SCAN+rVV10": 2.64, "HSE06+D3(BJ)": 2.68, "rev-vdW-DF2": 2.93, "RPBE+D3(0)": 3.08}}, "agreement": {"barrier_from_above": "The 4 functionals span 0.26 eV (7% of r²SCAN+rVV10's value), and agree on the sign.", "binding_energy": "The 4 functionals span 0.28 eV (16% of r²SCAN+rVV10's value), and agree on the sign.", "top_over_the_free_atom": "The 4 functionals span 0.40 eV (19% of r²SCAN+rVV10's value), and agree on the sign."}, "the_guest's_vibrations_per_cm": {"about": "Harmonic, and negative where imaginary. The sheet is held still, so the top's lowest, which is taken as the one along the path, can be real. Those under about 100, or 200 for H, are within the noise.", "at_the_landing_from_above": [201, 218, 386], "at_the_top": [182, 377, 468]}, "what_zero_point_energy_would_add_to_the_barrier_eV": 0.0, "rates": {"about": "Passages a second of an atom at the upper landing, by harmonic transition-state theory with no tunnelling: the prefactor times exp(−barrier/kT). The prefactor has only the guest's own vibrations and zero-point energy, with the sheet held still and soft or imaginary modes taken as at least 50 cm⁻¹, so it's rough, by a factor of ten or more. It leaves out getting away on the far side, and the atom's leaving, pairing or etching the sheet by easier ways.", "at_25_C": {"log10_of_the_prefactor_per_s": 12.4, "log10_of_the_rate_per_s": {"r²SCAN+rVV10": -52.8, "HSE06+D3(BJ)": -56.4, "rev-vdW-DF2": -55.5, "RPBE+D3(0)": -57.2}, "spread_in_decades": 4.4}, "at_400_C": {"log10_of_the_prefactor_per_s": 12.5, "log10_of_the_rate_per_s": {"r²SCAN+rVV10": -16.4, "HSE06+D3(BJ)": -18.0, "rev-vdW-DF2": -17.6, "RPBE+D3(0)": -18.4}, "spread_in_decades": 1.9}}, "landing_from_above": {"height_A": 1.86, "nearest_neighbours_A": {"C": [1.85, 1.9]}, "moment_in_the_guest's_paw_sphere_muB": 0.0, "guest_bader_charge_e": -0.04, "largest_move_of_a_sheet_atom_A": 0.31, "cell_moment_muB": 0}, "top_of_the_path": {"height_A": 0.92, "nearest_neighbours_A": {"C": [1.75, 1.79]}, "moment_in_the_guest's_paw_sphere_muB": 0.0, "guest_bader_charge_e": 0.46, "largest_move_of_a_sheet_atom_A": 0.93, "sheet_bonds_opened": ["C–C from 1.52 to 2.53 Å", "C–C from 1.52 to 2.55 Å"], "cell_moment_muB": {"r²SCAN+rVV10": 2.0, "HSE06+D3(BJ)": 2.0, "rev-vdW-DF2": 1.17, "RPBE+D3(0)": 1.8}, "energy_of_deforming_the_sheet_alone_eV": 8.04}, "path": {"about": "From above to below, in r²SCAN+rVV10 on the quicker settings and the coarser mesh. Energies count from the landing from above, and the images' include the smearing's entropy. Images are only roughly relaxed, on springs, and can lie a few per cent over a saddle. Of two humps in a hop that mirror each other only one was climbed.", "steps": [{"minimum_eV": 0.0, "height_A": 1.86, "nearest_neighbours_A": {"C": [1.85, 1.9]}}, {"hop": "climbed", "top_eV": 3.82, "images_height_A": [1.86, 1.73, 1.4, 1.11, 0.92, 0.47], "images_eV": [0.0, 0.5, 1.02, 2.56, 3.82, 2.89], "images_cell_moment_muB": [0.0, 0.0, 0.0, 2.0, 2.0, 0.0]}, {"minimum_eV": 2.89, "height_A": 0.47, "nearest_neighbours_A": {"C": [1.79, 1.79, 1.84, 1.84]}}, {"hop": "climbed", "top_eV": 3.04, "images_height_A": [0.47, -0.06, -0.17, -0.44, -0.47], "images_eV": [2.89, 3.02, 3.04, 2.94, 2.89], "images_cell_moment_muB": [0.0, 0.0, 0.0, 0.0, 0.0]}, {"minimum_eV": 2.89, "height_A": -0.47, "nearest_neighbours_A": {"C": [1.79, 1.79, 1.84, 1.84]}}, {"hop": "a copy of another by symmetry", "top_eV": 3.82, "images_height_A": [-0.47, -0.92, -1.11, -1.4, -1.73, -1.86], "images_eV": [2.89, 3.82, 2.56, 1.02, 0.5, 0.0], "images_cell_moment_muB": [0.0, 2.0, 2.0, 0.0, 0.0, 0.0]}, {"minimum_eV": 0.0, "height_A": -1.86, "nearest_neighbours_A": {"C": [1.85, 1.9]}}], "crosses_this_far_from_the_axis_A": 1.6}, "structures": {"about": "Cartesian positions in Å, from r²SCAN+rVV10, of the guest and then of 24 of the sheet's atoms about its way.", "cell": [[14.737, 0.0, 0.0], [-7.368, 12.762, 0.0], [0.0, 0.0, 14.0]], "empty": ["C -1.27 3.60 0.00", "C -0.17 2.70 0.00", "C 2.36 -2.65 0.00", "C 2.42 -1.20 0.00", "C 2.42 1.20 0.00", "C 3.75 0.70 0.00", "C 1.12 3.37 0.00", "C 2.36 2.65 0.00", "C -4.78 -1.42 0.00", "C -4.78 1.42 0.00", "C -3.48 0.72 0.00", "C -2.48 -2.90 0.00", "C -1.27 -3.60 0.00", "C -3.48 -0.72 0.00", "C -2.25 -1.50 0.00", "C -2.25 1.50 0.00", "C -3.70 3.60 0.00", "C -2.48 2.90 0.00", "C -0.17 -2.70 0.00", "C 1.12 -3.37 0.00", "C 0.00 0.00 0.00", "C 1.49 0.00 0.00", "C -0.74 1.29 0.00", "C -0.74 -1.29 0.00"], "landing_from_above": ["S -1.43 1.28 1.99", "C -1.28 3.61 -0.05", "C -0.15 2.75 0.02", "C 2.37 -2.66 -0.04", "C 2.43 -1.22 -0.02", "C 2.42 1.21 0.04", "C 3.75 0.69 0.03", "C 1.11 3.39 0.00", "C 2.36 2.65 0.03", "C -4.79 -1.42 -0.01", "C -4.79 1.41 0.08", "C -3.52 0.69 0.10", "C -2.47 -2.90 -0.03", "C -1.27 -3.61 -0.03", "C -3.48 -0.71 0.02", "C -2.24 -1.49 -0.01", "C -2.27 1.50 0.31", "C -3.69 3.61 0.04", "C -2.48 2.94 0.06", "C -0.17 -2.73 -0.03", "C 1.11 -3.38 -0.03", "C 0.04 -0.06 0.04", "C 1.49 -0.03 0.01", "C -0.71 1.29 0.28", "C -0.75 -1.30 -0.01"], "top_of_the_path": ["S -1.56 0.24 1.31", "C -1.29 3.44 0.44", "C -0.11 2.60 0.33", "C 2.45 -2.68 -0.23", "C 2.58 -1.23 -0.44", "C 2.57 1.21 -0.42", "C 3.85 0.70 -0.66", "C 1.16 3.33 0.08", "C 2.41 2.65 -0.19", "C -5.00 -1.43 0.13", "C -5.03 1.47 0.12", "C -3.90 0.75 0.46", "C -2.50 -2.73 0.45", "C -1.26 -3.44 0.33", "C -3.84 -0.68 0.39", "C -2.62 -1.29 0.53", "C -2.74 1.42 0.78", "C -3.77 3.56 0.30", "C -2.57 2.81 0.55", "C -0.03 -2.68 0.25", "C 1.21 -3.39 0.01", "C 0.50 -0.04 0.14", "C 1.79 -0.01 -0.32", "C -0.23 1.13 0.50", "C -0.09 -1.28 0.40"]}, "run_times": ["r²SCAN+rVV10 relaxations of the perfect sheet's unit in VASP, at eight lattice constants (2 atoms): 292 s on 8 vCPUs (AMD EPYC).", "r²SCAN+rVV10 relaxation in VASP, with any trials of other spin states, 9 runs (70 to 71 atoms): 1,728 to 19,130 s each on 16 vCPUs (AMD EPYC, Intel Xeon).", "a search for resting places and paths, by the learned potential PET-MAD-S 1.6 (71 atoms): 511 s on 8 vCPUs (AMD EPYC).", "r²SCAN+rVV10 relaxation of one image across its path, in VASP, 8 runs (71 atoms): 1,295 to 8,679 s each on 16 vCPUs (AMD EPYC, Intel Xeon).", "r²SCAN+rVV10 search for the lowest crossing of two spin states, in VASP (71 atoms): 18,368 s on 16 vCPUs (AMD EPYC).", "r²SCAN+rVV10 search for a saddle in VASP, with the guest's vibrations and any trials of other spin states there, 2 runs (71 atoms): 4,833 to 16,205 s each on 16 vCPUs (AMD EPYC).", "single points in VASP, with any trials of other spin states, by r²SCAN+rVV10, rev-vdW-DF2, RPBE+D3(0), 3 runs (70 to 71 atoms): 5,606 to 11,212 s each on 16 vCPUs (AMD EPYC).", "single points in VASP, with any trials of other spin states, by r²SCAN+rVV10, HSE06+D3(BJ), 3 runs (70 to 71 atoms): 5,174 to 6,019 s each on 32 vCPUs (AMD EPYC).", "single points in VASP, with any trials of other spin states, by r²SCAN+rVV10 (70 atoms): 9,320 s on 16 vCPUs (AMD EPYC).", "the guest's vibrations by finite differences, in r²SCAN+rVV10, in VASP (71 atoms): 870 s on 16 vCPUs (AMD EPYC).", "single points in VASP, with any trials of other spin states, by r²SCAN+rVV10, rev-vdW-DF2, RPBE+D3(0) (1 atoms): 603 s on 8 vCPUs (AMD EPYC).", "single points in VASP, with any trials of other spin states, by r²SCAN+rVV10, HSE06+D3(BJ) (1 atoms): 312 s on 8 vCPUs (AMD EPYC).", "single points in VASP, with any trials of other spin states, by r²SCAN+rVV10 (1 atoms): 139 s on 8 vCPUs (AMD EPYC)."]}